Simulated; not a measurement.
{"formula": "Sr2AuGa3", "space_group": "Pmm2", "property": "electric field gradients and quadrupole couplings", "method": {"name": "r²SCAN", "program": "dft", "known_error": "These runs use the DFT code's usual PAW data, as the ground state did."}, "notes": ["The gradients are for atoms at rest. Vzz is the tensor's principal value of largest size. A coupling is the size of eQVzz/h, for the isotope's tabulated quadrupole moment Q (Stone, IAEA, INDC(NDS)-0833, 2021). A site's number counts its element's sites in the structure's order.", "Spin–orbit coupling is left out, which can move the gradients at and beside Au. In our tests it moved some heavy elements' by next to nothing, and Bi's in Bi₂Se₃ by over half.", "The gradients are those of the magnetic state, whose order, uneven filling of the orbitals or slight distortion can give a site a gradient or an asymmetry that the structure's symmetry forbids. Where it makes a site's atoms differ, the largest is given. An NQR line leaves out the hyperfine field of that order, which would split it."], "caution": "Some of these results are doubtful; see the notes after them.", "values": {"sites": {"Sr1": {"Vzz_1e21_V_per_m2": -1.2, "asymmetry": 0.49, "isotope": "87Sr", "quadrupole_coupling_size_MHz": 8.86, "highest_NQR_line_MHz": 1.45}, "Sr2": {"Vzz_1e21_V_per_m2": -2.14, "asymmetry": 0.18, "isotope": "87Sr", "quadrupole_coupling_size_MHz": 15.8, "highest_NQR_line_MHz": 2.63}, "Au": {"Vzz_1e21_V_per_m2": 38.0, "asymmetry": 0.56, "Vzz_axis": "along a", "isotope": "197Au", "quadrupole_coupling_size_MHz": 502, "highest_NQR_line_MHz": 264}, "Ga1": {"Vzz_1e21_V_per_m2": 7.3, "asymmetry": 0.1, "isotope": "69Ga", "quadrupole_coupling_size_MHz": 30.2, "highest_NQR_line_MHz": 15.1}, "Ga2": {"Vzz_1e21_V_per_m2": 5.59, "asymmetry": 0.48, "isotope": "69Ga", "quadrupole_coupling_size_MHz": 23.1, "highest_NQR_line_MHz": 12.0}, "Ga3": {"Vzz_1e21_V_per_m2": 4.89, "asymmetry": 0.82, "isotope": "69Ga", "quadrupole_coupling_size_MHz": 20.2, "highest_NQR_line_MHz": 11.2}}}, "structure": {"cell": {"a": 4.528, "b": 4.369, "c": 7.765}, "sites": [["Sr", "1a", 0, 0, 0], ["Sr", "1b", 0, 0.5, 0.4965], ["Au", "1c", 0.5, 0, 0.3359], ["Ga", "1c", 0.5, 0, 0.6709], ["Ga", "1d", 0.5, 0.5, 0.1585], ["Ga", "1d", 0.5, 0.5, 0.8306]], "relaxed_in": "r²SCAN", "starting_structure": "a calculated one from the Alexandria database"}, "ground_state": {"method": "r²SCAN", "program": "dft", "energy_above_hull_meV_per_atom": 18, "magnetic_order": "antiferromagnetic"}, "notes_on_the_results": {"notes": ["By Löwdin's projections in the DFT code, Au's d orbitals hold 9.61 electrons, and dxy + dx²−y² − (dxz + dyz)/2 − dz² is −0.06, with z along the axis of Vzz. These counts move charge from anions to cations, so they compare only between sites with like neighbours, and to about 0.03 electron. A positive imbalance makes Vzz more positive, but uneven p orbitals, which aren't counted, often outweigh it.", "The gradient at Au is less sure than the known error says. Those of linear gold(I) were 11 to 38% too small, and those of square-planar gold(III) up to 1.9 mm/s off, most of all where the measured one is near zero.", "At Sr1, Sr2, Ga1, Ga2 and Ga3, a coarser mesh of k-points may change the gradient by up to a quarter, or by 0.04 × 10²¹ V/m² where it is small.", "Where the asymmetry is near 1, Vzz's sign and axis say little.", "The remaining notes are on the crystal's structure and ground state.", "Only some starts reach its moments, and DFT often gives such a metal moments that the real one lacks, so this one's may not be real."]}, "run_times": {"this_property": ["r²SCAN single point with electric field gradients (12 atoms, 600 k-points, spin-polarised): 63 s on 16 vCPUs (Intel Xeon).", "r²SCAN single point with electric field gradients on a coarser k-mesh as a check (12 atoms, 288 k-points, spin-polarised): 78 s on 4 vCPUs (Intel Xeon).", "r²SCAN single point (12 atoms, 288 k-points, spin-polarised): 59 s on 16 vCPUs (AMD EPYC).", "Together these used 38 vCPU-minutes."]}}